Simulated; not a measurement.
{"formula": "C3H10NI", "space_group": "P2_1/m", "property": "relaxed structure and formation energy", "method": {"name": "r²SCAN+rVV10", "program": "dft", "known_error": "On molecular and organic crystals with hydrogen in our tests, none with a Hubbard U, it put 14 formation energies 0.1 eV per atom below their measured enthalpies, and made volumes 5% too small, on average. Its competing phases and elements may have used any of our builds. Put on one zero, their energies agreed within 0.13 meV per atom in nine of ten, but about one magnetic run in fifty ended in another state."}, "notes": ["The values with spin–orbit coupling rest on a further run, with no atom moved. All the others leave it out.", "The hull is built from a list of measured and predicted phases of these elements, in the same method. Most of those were relaxed by a learned potential and then loosely by DFT, which in a few left the potential's cell as it was.", "The formation energy leaves out zero-point energy, which matters with so much hydrogen, and in our tests those of compounds rich in N–H bonds lay 0.06 to 0.19 eV per atom below their measured enthalpies.", "The cohesive energy is relative to free atoms, and not to free molecules.", "An organic compound can lie far above the hull and still keep, since its bonds change only over high barriers.", "A label such as C1 counts that element's sites, in the structure's order.", "The formation energy is relative to graphite, H₂ molecules, N₂ molecules and solid I₂.", "Our list of phases has no other structure of this formula, so none was compared.", "In a crystal of molecules, the gap in r²SCAN+rVV10 was typically 35 to 45% narrower than by G₀W₀ in our tests.", "With spin–orbit coupling a gap in r²SCAN+rVV10 is usually too narrow, so it needn't be nearer the real one than the gap without."], "values": {"formation_energy_eV_per_atom": -0.244, "energy_above_hull_meV_per_atom": 84, "cohesive_energy_eV_per_atom": 3.76, "band_gap_eV": 5.14, "gap_is_direct": true, "least_direct_gap_eV": 5.14, "density_g_per_cm3": 2.07, "volume_Å3_per_atom": 10.02, "magnetic_order": "none", "formation_energy_with_spin_orbit_eV_per_atom": -0.242, "band_gap_with_spin_orbit_eV": 4.9, "least_direct_gap_with_spin_orbit_eV": 4.9, "dimensions_of_bonding": 0, "is_polar": false, "nearest_neighbours_Å": {"H–N": 1.05, "C–H": 1.09, "H–I": 2.44}, "neighbours": {"C1 and C2": "3 H at 1.09 Å and 1 N at 1.49 Å", "H1, H3, H4, H5 and H6": "1 C at 1.09 Å", "H2": "1 N at 1.05 Å, facing 1 I at 2.44 Å (N–H···I 169°)", "N": "1 H at 1.05 Å and 3 C at 1.49 Å", "I": "1 H at 2.44 Å"}, "lowest_mixture_of_other_formulas": [{"formula": "CH4", "space_group": "I-43m", "share_of_atoms": 0.5, "formation_energy_eV_per_atom": -0.258, "structure_is_from": "the Materials Project"}, {"formula": "NH4I", "space_group": "P4/nmm", "share_of_atoms": 0.4, "formation_energy_eV_per_atom": -0.499, "structure_is_from": "the Materials Project"}, {"formula": "C", "share_of_atoms": 0.1}], "energy_above_that_mixture_meV_per_atom": 84}, "measured": ["Measured at 93 K: a = 5.531 Å, b = 8.274 Å, c = 7.100 Å and β = 103.80° (Gainsford and Kemmitt, Acta Crystallographica E, 2006; COD 2210107). The relaxed volume is 4.7% smaller. In the measured cell, the relaxed fractional coordinates put every atom but H within 0.03 Å of its measured place, and every H within 0.24 Å. A measured place of H is often rough, above all where it was found with X-rays, which hardly see H and put it too near the atom that it is bonded to.", "Measured: volume 10.52 Å³/atom (93 K, diffraction)."], "structure": {"cell": {"a": 5.461, "b": 8.118, "c": 6.973, "beta": 103.44}, "sites": [["C", "2e", 0.217, 0.25, 0.1285], ["C", "4f", 0.0967, 0.5988, 0.7387], ["H", "2e", 0.0921, 0.25, -0.0181], ["H", "2e", 0.1859, 0.25, 0.4149], ["H", "4f", 0.027, -0.0082, 0.2819], ["H", "4f", 0.205, 0.6035, 0.6259], ["H", "4f", 0.223, 0.5968, 0.8849], ["H", "4f", 0.3336, 0.1396, 0.1503], ["N", "2e", 0.0604, 0.25, 0.2767], ["I", "2e", 0.5389, 0.25, 0.7025]], "relaxed_in": "r²SCAN+rVV10", "before_relaxation": {"source": "a measured one from the Crystallography Open Database", "space_group": "P2_1/m", "cell": {"a": 5.531, "b": 8.274, "c": 7.1, "beta": 103.8}, "sites": [["C", "2e", 0.2161, 0.25, 0.13], ["C", "4f", 0.0935, 0.6006, 0.7375], ["H", "2e", 0.107, 0.25, 0.007], ["H", "2e", 0.162, 0.25, 0.382], ["H", "4f", 0.021, 0.006, 0.279], ["H", "4f", 0.19, 0.605, 0.637], ["H", "4f", 0.202, 0.6, 0.861], ["H", "4f", 0.315, 0.155, 0.147], ["N", "2e", 0.0629, 0.25, 0.2777], ["I", "2e", 0.5382, 0.25, 0.7033]]}}, "notes_on_the_results": {"notes": ["DFT reaches this structure both by itself and after a learned potential has taken the relaxation's first steps. No distortion of lower symmetry was looked for, except any that an order of spins or orbitals brings, so the crystal may be unstable against one.", "The strongest bonds, judged by their lengths, form separate C₃H₁₀N groups and single I atoms, and the shortest contact between those is H–I at 2.44 Å. Between atoms other than H it is N–I at 3.47 Å.", "No moments survive from a start with parallel spins.", "The band gap is direct, at Γ."]}, "run_times": {"relaxation_and_ground_state": ["r²SCAN+rVV10 single point, 2 runs (30 atoms, 36 k-points, spin-polarised): 5 to 7 s each on 16 vCPUs (AMD EPYC).", "r²SCAN+rVV10 single point (30 atoms, 24 k-points): 7 s on 4 vCPUs (Intel Xeon).", "r²SCAN+rVV10 relaxation, 3 runs (30 atoms): from 7 s (20 k-points, 8 steps) to 11 s (36 k-points, 9 steps) on 16 vCPUs (AMD EPYC), summing to 27 s.", "r²SCAN+rVV10 single point with band energies, 2 runs (30 atoms, 36 k-points): 5 s (bands at 5 k-points) and 8 s (bands at 98 k-points) on 16 vCPUs (AMD EPYC).", "r²SCAN+rVV10+SOC single point with band energies, 2 runs (30 atoms, 24 k-points): 9 s (with a search for the band edges over many further k-points) and 10 s (bands at 13 k-points) on 16 vCPUs (AMD EPYC).", "Together these used 19 vCPU-minutes."]}}